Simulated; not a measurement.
{"formula": "Mg2Cu", "space_group": "Fddd", "property": "relaxed structure and ground state", "method": {"name": "PBE", "program": "VASP 6.6.1", "in_general": "The crystal is relaxed with density functional theory in VASP, a plane-wave PAW code, using PBE, a GGA functional, with spin. DFT starts from a learned potential's guess (PET-MAD or PET-OMat) where that lies near the starting structure, and from the starting structure too where the guess goes far. A few collinear magnetic orders are tried wherever a moment survives, and the relaxation keeps the starting symmetry unless such an order lowers it. All this is at 0 K, for perfectly ordered crystals, without zero-point energy, spin–orbit coupling, a Hubbard U or long-range dispersion forces. VASP gives the energies, forces and stresses, and our own optimiser moves the atoms and the cell, with the stress corrected for the finite cutoff."}, "structure": {"origin_choice": 2, "cell": {"a": 5.28, "b": 9.031, "c": 18.344}, "sites": [["Mg", "16f", 0.125, 0.2912, 0.125], ["Mg", "16g", 0.125, 0.125, 0.5414], ["Cu", "16g", 0.125, 0.125, 0.2517]], "relaxed_in": "PBE", "starting_structure": "a measured one from the Crystallography Open Database", "before_relaxation": {"space_group": "Fddd", "origin_choice": 2, "cell": {"a": 5.284, "b": 9.07, "c": 18.25}, "sites": [["Mg", "16f", 0.125, 0.286, 0.125], ["Mg", "16g", 0.125, 0.125, 0.536], ["Cu", "16g", 0.125, 0.125, 0.253]]}}, "values": {"volume_Å3_per_atom": 18.22, "density_g_per_cm3": 3.41, "formation_energy_eV_per_atom": -0.114, "band_gap_eV": 0.0, "magnetic_order": "none"}, "measured": ["Measured at an unlisted temperature: a = 5.284 Å, b = 9.070 Å and c = 18.250 Å (Zeitschrift für Metallkunde 42, 321, 1951; COD 1525235). The relaxed volume is the same. In the measured cell, the relaxed fractional coordinates put every atom within 0.10 Å of its measured place."], "notes_on_the_results": {"notes": ["Relaxed Mg₂Cu: space group Fddd, 12 atoms in the primitive cell, 18.22 Å³ per atom, 3.41 g/cm³", "Neighbours: Mg1 has 4 Cu (2 at 2.73 and 2 at 2.77 Å) and 11 Mg at 3.00 to 3.41 Å. Mg2 has 4 Cu (2 at 2.71 and 2 at 2.76 Å) and 11 Mg at 3.02 to 3.41 Å. Cu has 2 Cu at 2.62 Å and 8 Mg at 2.71 to 2.77 Å.", "Formation energy: −0.114 eV per atom, from hcp Mg (space group P6_3/mmc) and fcc Cu (space group Fm-3m).", "Magnetism: no moments. No lower state came from starting with parallel spins.", "Band gap (PBE): none, so it is a metal. The density of states at the Fermi level, averaged over about 0.1 eV, is 0.31 per eV per atom."]}, "run_times": {"this_calculation": ["VASP, PBE single point, 4 runs (12 atoms): from 46 s (20 k-points, spin-polarised, light settings) to 2.2 min (256 k-points) on 16 vCPUs, summing to 5.8 min.", "The learned potential PET-OMat, finite-difference Hessian to precondition DFT's relaxation, 2 runs (12 atoms): 8 to 10 s each on 4 vCPUs (AMD EPYC).", "VASP, PBE relaxation, 2 runs (12 atoms, 3 steps): 2.4 min (96 k-points) and 3.5 min (256 k-points) on 16 vCPUs (Intel Xeon).", "VASP, PBE single point with band energies (12 atoms, 256 k-points, bands at 96 k-points): 3.1 min on 16 vCPUs (Intel Xeon).", "Together these used 3.9 vCPU-hours."]}}